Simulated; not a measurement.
{"formula": "Zr2CoPt9", "space_group": "P4/mmm", "property": "Bader charges", "method": {"name": "r²SCAN, with Bader's analysis of the density", "program": "our DFT code", "known_error": "In our tests on over 100 crystals, our DFT code's and VASP's mean charges of an element differed by 0.01 e in the median, and by about 0.3 e at most, in perchlorates, where our DFT code's match a calculation with all the electrons."}, "notes": ["Sites are numbered by element in the order of the structure's list, and are given only where an element's atoms differ by 0.05 e or more.", "A Bader charge is not an oxidation state: in a salt it's usually smaller, and in an alloy it also counts how the atoms share the space.", "Our own script averages the atoms' charges, and gives any maximum of the density on a bond between two like atoms of a non-metal or metalloid to those atoms.", "Electrons between the atoms, as in an electride, count as an atom's unless the density has a maximum there.", "The values leave out spin–orbit coupling.", "The remaining notes are on the crystal's structure and ground state.", "r²SCAN puts the magnetic metals Cr, Fe and Co too low in energy beside many of their compounds, so one that has been made can seem unstable, most of all where that element is among its competing phases.", "r²SCAN can give a metal moments that are too large, or that the real one lacks, and can choose the wrong order."], "structure": {"cell": {"a": 3.985, "c": 11.873}, "sites": [["Zr", "2g", 0, 0, 0.3262], ["Co", "1a", 0, 0, 0], ["Pt", "1c", 0.5, 0.5, 0], ["Pt", "2e", 0, 0.5, 0.5], ["Pt", "2h", 0.5, 0.5, 0.3307], ["Pt", "4i", 0, 0.5, 0.1605]], "relaxed_in": "r²SCAN", "starting_structure": "a calculated one from the Alexandria database"}, "values": {"mean_charges_e": {"Zr": 1.95, "Co": 0.78, "Pt": -0.52}, "charges_of_unlike_sites_e": {"Pt1": -0.29, "Pt2": -0.62, "Pt3": -0.64, "Pt4": -0.47}, "mean_basin_volumes_Å3": {"Zr": 11.3, "Co": 10.2, "Pt": 17.3}}, "ground_state": {"method": "r²SCAN", "program": "our DFT code", "energy_above_hull_meV_per_atom": 7, "magnetic_order": "antiferromagnetic"}, "run_times": {"this_property": ["Our DFT code, r²SCAN single point with Bader charges (24 atoms, 324 k-points, spin-polarised): 74 s on 16 vCPUs (Intel Xeon)."]}}